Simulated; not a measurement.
{"formula": "Zr6Zn5In", "space_group": "Immm", "property": "orbital make-up of the electronic states", "method": {"name": "r²SCAN, with Löwdin's projections of the states", "program": "our DFT code", "known_error": "In our tests on 61 crystals, our DFT code and VASP agreed within 0.05 eV on a centre and 1 point on a share nine times in ten, but another choice of orbitals often changes a share by 10 to 60% of itself, and typically moves a centre by 0.1 eV, or by 0.3 for an early metal's d and 0.7 for a metal's p."}, "notes": ["Our DFT code projects the states on free atoms' orbitals, made orthogonal by Löwdin's method, and our own script averages over energy, so counts and shares are approximate.", "A shell's centre is the mean energy of the middle 80% of its filled states, over all its element's atoms, and its marks are the means around their 10% and 90% points. Its count includes its share of the bonds, so a formally empty shell has one too.", "In our tests against measurement (in arXiv:1505.05245 and arXiv:2007.11150), r²SCAN put the d states of Zn and Cd 1.6 to 3.2 eV too high.", "Energies are from the Fermi level, and states are counted down to −17 eV. A shell may have gaps between its marks, so its centre is a mean and needn't be a level. Weight in a distant band can pull a mark far out, and the centre too.", "Densities of states are of both spins, and are converged to about 5%, except beside narrow peaks and in dips. Those at the Fermi level are averaged over about 0.1 eV, so beside a steep edge they take in its tail.", "The rest of the states lies in shells that aren't named, such as most elements' outer s, or in no orbital, as between the atoms. Most metals' empty p shells aren't projected on, so their neighbours' counts and shares take in part of that weight.", "These states are calculated without spin–orbit coupling, which would split In 5p."], "structure": {"cell": {"a": 4.687, "b": 6.929, "c": 14.056}, "sites": [["Zr", "4g", 0, 0.2363, 0], ["Zr", "8l", 0, 0.2565, 0.3297], ["Zn", "2b", 0, 0.5, 0.5], ["Zn", "4i", 0, 0, 0.1691], ["Zn", "4j", 0.5, 0, 0.3373], ["In", "2c", 0.5, 0.5, 0]], "relaxed_in": "r²SCAN", "starting_structure": "a calculated one from the Alexandria database"}, "values": {"filled_shells": {"Zr 4d": {"electrons_per_atom": 3.4, "centre_eV": -1.88, "lower_mark_eV": -5.1, "upper_mark_eV": -0.5}, "Zn 3d": {"electrons_per_atom": 9.9, "centre_eV": -7.46, "lower_mark_eV": -7.6, "upper_mark_eV": -7.3}, "In 5s": {"electrons_per_atom": 1.2, "centre_eV": -6.49, "lower_mark_eV": -8.1, "upper_mark_eV": -4.0}, "In 5p": {"electrons_per_atom": 2.8, "centre_eV": -2.7, "lower_mark_eV": -5.7, "upper_mark_eV": -0.9}}, "states_at_the_fermi_level_per_eV_per_atom": 0.51, "mean_states_per_eV_per_atom_in_ranges_from_the_fermi_level": {"−1.5 to 0 eV": 0.71, "−0.3 to 0 eV": 0.3, "0 to 0.3 eV": 0.69, "0 to 1.5 eV": 0.81}, "shares_at_the_fermi_level_percent": {"Zr 4d": 85, "In 5p": 3, "Zn 3d": 1, "the rest": 11}, "states_at_the_fermi_level_per_eV_per_atom_of_its_element": {"Zr 4d": 0.87, "Zn 3d": 0.011, "In 5s": 0.018, "In 5p": 0.17}}, "ground_state": {"method": "r²SCAN", "program": "our DFT code", "energy_above_hull_meV_per_atom": 41, "magnetic_order": "none"}, "notes_on_the_results": {"notes": ["Within 1.5 eV of the Fermi level the density of states, per eV and atom and averaged over about 0.1 eV, is highest (1.28) at −0.90 eV. It stays above half of that from −1.28 to −0.53 eV. Within 1.5 eV of the Fermi level it is lowest (0.19) at −0.25 eV."]}, "run_times": {"this_property": ["Our DFT code, r²SCAN single point with density of states (12 atoms, 8×8×8 k-mesh, 15×15×15 k-mesh for the density of states): 71 s on 16 vCPUs (AMD EPYC)."]}}